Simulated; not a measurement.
{"film": "amorphous In–Ga–Zn oxide (In:Ga:Zn = 2:3:1)", "defect": "one added H", "method": "Plane-wave PAW DFT in VASP 6.6.1, with the potentials In_d, Ga_d_GW, Zn, O and H, at 450 eV, in a periodic amorphous cell of about 72 metal atoms, made self-consistent at the one k-point (¼, ¼, ¼). Each run begins with a rough one in PBEsol, which in a charged cell gives a BRMIX warning, as it starts from neutral atoms. Every run is a single point at a structure that r²SCAN relaxed in our DFT code, in a cell that a learned potential had quenched. A defect's structure is a minimum from a search about one site. It needn't be the lowest there, nor its charge the stable one. The cell has one defect for about 100 O, and a uniform background cancels any charge. Its O are matched to the perfect film's by the least movement, which also names any vacant site, and a distance from the defect is from the nearest of that site and its H. The O K edge is the absorption of X-rays by one O's 1s electron, in the dipole approximation, as the mean of three polarisations. The cell is made self-consistent, without spin, with a whole 1s electron or half of one taken from that O and from the cell, in the meta-GGA r²SCAN or LAK. With that density held, the empty levels are found at four special k-points. A line's energy is its level, plus the cost in total energy of the whole hole in the same functional, plus one constant for each method, which puts crystalline ZnO's highest peak at 537.6 eV, the median of seven published spectra, which span 1.1 eV. Lines are Gaussians, 1 eV wide at half height, and there are no vibrations or excitations of a second electron. Everything is for 528 to 548 eV. The edge is where the cross-section first reaches 0.25 Mb, the mean energy is weighted by it, and a peak is a maximum that stands out by 3% of the highest. An initial-state shift is the depth of r²SCAN's 1s level with no hole, less the mean in the perfect cell. For that, the levels of the half of the atoms that lie furthest from the defect are aligned with the perfect cell's. The O is the hydroxyl's, or at a vacancy the one within 4 Å whose level the vacancy changes most, up or down. It's compared with the O at the same site of the perfect film. A film's spectrum would be the mean over all its O. The initial-state shifts aren't corrected for the charged defect's periodic images or background. In, Ga and Zn count as bonded to O within 2.65, 2.35 and 2.5 Å, and to H within 2.45, 2.2 and 2.25, and H to O within 1.3.", "film's_making": "The film is modelled by 8 cubic, periodic and stoichiometric cells of 174 atoms, with no surface and no hydrogen of their own. A learned potential cooled each from a melt, at 10 K/ps from 1,900 to 700 K, at no pressure. r²SCAN relaxed the cells to zero pressure, though a cube keeps a shear stress of about 1 GPa, and aged them: it put a vacancy (neutral, and +2) or a proton at each O, or a hydride beside each metal atom, relaxed, undid that and relaxed again, and kept any form that was over 0.04 eV lower with no O–O or metal–metal bond. A wider search can still find lower ones. A sputtered or ALD film isn't made so, and its structure may differ.", "known_errors": "At three sites in r²SCAN with a whole hole, a 3×3×3 mesh in place of the four k-points changed the cross-section by 1% on average, and moved the edge and peaks by at most 0.1 eV, though a faint peak can come or go. No larger cell was tried, and no second code has repeated a spectrum.", "lab_check": "Six measured peaks of crystalline β-Ga₂O₃, In₂O₃ and Mg(OH)₂ were compared with our nearest ones. On the scale that we had fixed beforehand, from the highest peaks of ZnO and MgO, r²SCAN's with a whole hole were 1.0 eV off on average, or 30% of the peaks' spacing, which misses our bar of 15%. That matched different peaks of MgO, so after seeing the spectra we set the scale here on ZnO alone. On it the miss is 0.5 eV (15%) with a whole hole in either functional, which is no fresh test. Half a hole does as well on the oxides, but gives no separate first peak in the hydroxide. The heights weren't checked, and we found no measured spectrum of a film like these or of a defect.", "series": "O K edges: added H atoms in amorphous In–Ga–Zn oxide (In:Ga:Zn = 2:3:1)", "cell": {"name": "cell 6, site 72", "atoms_with_no_defect": "In24 Ga36 Zn12 O102", "side_Å": 13.13, "film's_density_g/cm³": 5.81}, "charge": "+1", "hydrogen_is": "a hydroxyl", "atoms_within_4_Å_of_the_defect_or_described_below,_by_their_numbers_in_this_cell,_xyz_in_Å": "H 174: 0.00 0.00 0.00; O 150: -0.31 0.67 0.63; Ga 46: 1.19 1.61 1.39; O 107: -1.61 0.60 -1.84; O 125: 1.08 0.27 -2.43; Ga 27: -1.13 2.19 -1.04; Ga 47: -1.80 -0.05 2.04; O 79: 2.61 1.52 0.26; O 112: 2.61 -1.63 -0.57; O 166: -3.04 -0.58 0.79; O 74: 0.53 2.94 -1.43; O 115: -0.71 -1.21 3.03; Ga 56: 2.35 -1.01 -2.29; In 3: -3.25 -0.44 -1.28; O 72: 1.52 0.91 3.05; O 144: -1.87 1.74 2.50; O 117: 0.51 3.29 1.59; In 14: 2.40 1.99 -1.98; In 22: -0.48 0.44 -3.72; Ga 32: 3.84 -0.08 -0.22; O 83: -2.14 3.27 0.04", "about_this_form": ["A wider search in r²SCAN has since found a lower form at this site and charge."], "O": "atom 150", "is": "a hydroxyl's O", "neighbours_(and_how_many_O_each_metal_has)": "Ga at 1.93 Å (4 O), Ga at 2.17 Å (5 O); H at 0.971 Å", "from_the_defect_Å": 0.97, "in_the_perfect_film": "Ga at 1.85 Å (4 O), Ga at 1.88 Å (4 O), Ga at 2.00 Å (5 O)", "moved_from_there_Å": 0.2, "initial-state_shift_in_r²SCAN_eV": 1.43, "of_which_the_change_from_the_perfect_film_eV": 1.44, "absorption_in_the_perfect_film": {"cross-section_in_Mb_at_every_0.5_eV_from_528_eV": {"r²SCAN, whole hole": "0.00 0.00 0.00 0.00 0.00 0.00 0.01 0.04 0.11 0.23 0.37 0.51 0.71 0.98 1.17 1.11 0.97 0.93 0.93 0.98 1.01 0.95 0.79 0.68 0.60 0.57 0.57 0.55 0.47 0.38 0.35 0.34 0.33 0.33 0.29 0.25 0.23 0.21 0.23 0.26 0.30", "r²SCAN, half a hole": "0.00 0.00 0.00 0.00 0.00 0.01 0.03 0.07 0.13 0.21 0.28 0.37 0.50 0.69 0.93 1.05 1.03 1.03 1.06 1.13 1.24 1.22 1.11 1.02 0.87 0.83 0.84 0.76 0.63 0.52 0.48 0.44 0.43 0.40 0.35 0.31 0.27 0.26 0.29 0.32 0.36", "LAK, whole hole": "0.00 0.00 0.00 0.00 0.00 0.00 0.02 0.05 0.12 0.24 0.37 0.51 0.70 0.94 1.10 1.13 1.01 0.90 0.90 0.95 0.93 0.86 0.74 0.65 0.58 0.55 0.54 0.53 0.48 0.40 0.36 0.33 0.31 0.31 0.26 0.24 0.23 0.22 0.24 0.27 0.30"}, "peaks_in_eV_(and_Mb)": {"r²SCAN, whole hole": "535.1 (1.17), 538.0 (1.01)", "r²SCAN, half a hole": "538.2 (1.26)", "LAK, whole hole": "535.3 (1.14), 537.6 (0.95)"}, "edge_eV": {"r²SCAN, whole hole": 532.59, "r²SCAN, half a hole": 532.82, "LAK, whole hole": 532.54}, "mean_energy_eV": {"r²SCAN, whole hole": 538.53, "r²SCAN, half a hole": 539.08, "LAK, whole hole": 538.51}}, "absorption_with_the_defect": {"cross-section_in_Mb_at_every_0.5_eV_from_528_eV": {"r²SCAN, whole hole": "0.00 0.00 0.00 0.00 0.00 0.00 0.00 0.00 0.00 0.00 0.02 0.07 0.18 0.42 0.79 1.30 1.84 2.03 1.70 1.03 0.65 0.69 0.80 0.87 0.83 0.70 0.59 0.48 0.39 0.36 0.37 0.38 0.37 0.36 0.38 0.39 0.39 0.38 0.35 0.34 0.33", "r²SCAN, half a hole": "0.00 0.00 0.00 0.00 0.00 0.00 0.00 0.00 0.00 0.00 0.02 0.06 0.13 0.23 0.35 0.54 0.89 1.36 1.68 1.47 1.10 1.04 1.16 1.31 1.26 1.08 0.95 0.77 0.58 0.53 0.51 0.45 0.41 0.42 0.44 0.45 0.46 0.42 0.41 0.41 0.40", "LAK, whole hole": "0.00 0.00 0.00 0.00 0.00 0.00 0.00 0.00 0.00 0.01 0.04 0.12 0.27 0.55 0.96 1.39 1.68 1.72 1.42 0.98 0.76 0.75 0.76 0.80 0.75 0.63 0.54 0.48 0.39 0.36 0.38 0.41 0.42 0.39 0.38 0.38 0.37 0.36 0.33 0.33 0.32"}, "peaks_in_eV_(and_Mb)": {"r²SCAN, whole hole": "536.4 (2.03), 539.6 (0.87)", "r²SCAN, half a hole": "537.0 (1.69), 539.6 (1.32), 545.8 (0.46)", "LAK, whole hole": "536.3 (1.74), 539.6 (0.80), 543.7 (0.42)"}, "edge_eV": {"r²SCAN, whole hole": 534.17, "r²SCAN, half a hole": 534.6, "LAK, whole hole": 533.95}, "mean_energy_eV": {"r²SCAN, whole hole": 539.22, "r²SCAN, half a hole": 540.01, "LAK, whole hole": 539.17}}, "change_from_the_perfect_film_eV": {"edge": {"r²SCAN, whole hole": 1.59, "r²SCAN, half a hole": 1.78, "LAK, whole hole": 1.4}, "mean energy": {"r²SCAN, whole hole": 0.69, "r²SCAN, half a hole": 0.93, "LAK, whole hole": 0.66}}, "run_times": ["r²SCAN ground state, with core levels and field gradients, in VASP, 2 runs (174 to 175 atoms): 623 to 743 s each on 16 vCPUs (AMD EPYC, Intel Xeon).", "r²SCAN single point with a core hole, and its absorption at that density, in VASP, 2 runs (174 to 175 atoms): 1,764 to 2,817 s each on 16 vCPUs (Intel Xeon).", "r²SCAN single point with half a core hole, and its absorption at that density, in VASP, 2 runs (174 to 175 atoms): 3,016 to 3,169 s each on 16 vCPUs (AMD EPYC, Intel Xeon).", "LAK single point with a core hole, and its absorption at that density, in VASP, 2 runs (174 to 175 atoms): 2,585 to 2,630 s each on 16 vCPUs (Intel Xeon).", "LAK ground state, with core levels and field gradients, in VASP, 2 runs (174 to 175 atoms): 804 to 1,149 s each on 16 vCPUs (AMD EPYC, Intel Xeon)."]}